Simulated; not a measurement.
{"formula": "Sr4LaTe5", "space_group": "I4/mmm", "property": "electric field gradients and quadrupole couplings", "method": {"name": "r²SCAN+rVV10", "program": "dft", "known_error": "In our tests on 74 crystals, 83 quadrupole couplings of various elements lay typically 10% from the measured ones, and within 25% four times in five, though small ones can be far off."}, "notes": ["The gradients are for atoms at rest. Vzz is the tensor's principal value of largest size. A coupling is the size of eQVzz/h, for the isotope's tabulated quadrupole moment Q (Stone, IAEA, INDC(NDS)-0833, 2021). A site's number counts its element's sites in the structure's order.", "Spin–orbit coupling is left out, which can move the gradients at and beside Te. In our tests it moved some heavy elements' by next to nothing, and Bi's in Bi₂Se₃ by over half."], "values": {"sites": {"Sr1": {"Vzz_1e21_V_per_m2": 1.2, "asymmetry": 0.0, "isotope": "87Sr", "quadrupole_coupling_size_MHz": 8.82, "highest_NQR_line_MHz": 1.47}, "Sr2": {"Vzz_1e21_V_per_m2": 0.21, "asymmetry": 0.0, "isotope": "87Sr", "quadrupole_coupling_size_MHz": 1.55, "highest_NQR_line_MHz": 0.258}, "La": {"Vzz_1e21_V_per_m2": -1.48, "asymmetry": 0.0, "Vzz_axis": "along c (towards a neighbouring Te)", "isotope": "139La", "quadrupole_coupling_size_MHz": 7.35, "highest_NQR_line_MHz": 1.57}, "Te1": {"Vzz_1e21_V_per_m2": -2.58, "asymmetry": 0.0}, "Te2": {"Vzz_1e21_V_per_m2": 1.76, "asymmetry": 0.0}, "Te3": {"Vzz_1e21_V_per_m2": 1.4, "asymmetry": 0.0}}}, "structure": {"cell": {"a": 4.667, "c": 33.144}, "sites": [["Sr", "4e", 0, 0, 0.1997], ["Sr", "4e", 0, 0, 0.4005], ["La", "2a", 0, 0, 0], ["Te", "2b", 0, 0, 0.5], ["Te", "4e", 0, 0, 0.0987], ["Te", "4e", 0, 0, 0.3003]], "relaxed_in": "r²SCAN+rVV10", "starting_structure": "a calculated one from the Alexandria database"}, "ground_state": {"method": "r²SCAN+rVV10", "program": "dft", "energy_above_hull_meV_per_atom": 19, "magnetic_order": "none"}, "notes_on_the_results": {"notes": ["At Sr1, Sr2, Te1, Te2 and Te3, a coarser mesh of k-points may change the gradient by up to a quarter, or by 0.04 × 10²¹ V/m² where it is small."]}, "run_times": {"this_property": ["r²SCAN+rVV10 single point with electric field gradients, 2 runs (10 atoms): 21 s (512 k-points) and 28 s (1,323 k-points) on 16 vCPUs (AMD EPYC)."]}}